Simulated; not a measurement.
{"step": "cyclo[C(CHC)CH(O)CHCHCHCH]* + O* → cyclo[C(CHC)CH(O)CCHCHCH]* + OH*", "face": "Ru(10-15)", "about": "Part of a network of reactions for the thermal atomic layer deposition of Ru on itself. The slab was cut from the crystal at rev-vdW-DF2's lattice (a = 2.711, c = 4.276 Å), and is 7.2 Å thick, with its lowest 50% of atoms held. It has narrow (0001) terraces, between steps of both close-packed sorts. In rev-vdW-DF2's tests of this slab with Cl, CO and an adatom, a finer k-mesh than the energies' moved an energy of adsorption by up to 0.01 eV (0.6%), a wider cell (where the site was the same) by 0.01 eV (0.6%), and more held layers by 0.13 eV (7.0%), where the percentages are of those energies' mean size.", "method": "Plane-wave PAW DFT in our DFT code. rev-vdW-DF2 made the structures and vibrations, from starts that learned potentials proposed, and r²SCAN+rVV10, optB88-vdW and RPBE are single points on those structures. optB88-vdW is close kin to rev-vdW-DF2, so their agreement shows little, and RPBE has no dispersion, so it binds large fragments too weakly. A star marks what is adsorbed. Each fragment is alone in its cell on a clean face, where a film that grows is crowded and rough. Energies are electronic, with no zero-point energy unless they say so. The slab is Ru100, with its lowest 50 atoms held, in a cell of 1.69 nm² by 25 Å, with a dipole correction. Its k-mesh is 2×2 shifted for structures and 2×2 shifted for energies, which are extrapolated from a Gaussian smearing of 0.2 eV. Each energy had a search for lower electronic states. rev-vdW-DF2's also tested for a magnet, and the other methods have spin only where it found one. Wavenumbers are with the slab held still, so by the reduced mass the stretch of a bond to one of its atoms is too low, by up to about half where that atom is much the lighter. Reactants and products are each at their lowest found, and apart, from runs that aren't among those timed here. Atoms count as bonded within 1.22 times the sum of their covalent radii plus 0.1 Å, and hollows of different stacking aren't told apart.", "search": "The learned potential PET-MAD began 18 scans and 40 guesses with the bonds half made, and refined the lowest, which it also tried at 24 other places. Another learned potential climbed from 32 copies of the lowest tops. DFT tried 3 of the lowest paths, and a lower one may exist. Moves between sites and conformers are taken to be faster than the step. One calculator jumped between all these structures, which is the likely cause of any warning on its trajectory's energy.", "known_errors": ["Against 15 barriers of small molecules on Ru, Rh, Ir and NiAl, derived from measurements (three are those of functionals that match molecular beams, one of them RPBE), the mean absolute error was 0.41 eV (46% of the mean size) in rev-vdW-DF2, 0.50 (55%) in r²SCAN+rVV10, 0.35 (39%) in optB88-vdW and 0.16 (18%) in RPBE. On average rev-vdW-DF2 put the 7 from the gas 0.56 eV (77%) too low, the 5 splittings on the surface 0.29 eV (31%) too low and the 3 recombinations 0.28 eV (22%) too high. In rev-vdW-DF2, 29 differences between them of over 0.2 eV (0.87 on average) were 58% off, and 86% had the right sign. So rev-vdW-DF2 missed our pass mark (0.2 eV and 25%, with differences under 50% off and 85% right in sign). RPBE met it. Trends between faces are barely tested. No measured case had a halogen, a precursor or a large ligand, or was on Mo or a silicide.", "A random 162 steps were searched again on PET-MAD alone, about three times as hard and from another seed. In rev-vdW-DF2 its top was over 0.1 eV lower (about 14% of a typical barrier) in 24, and that much higher in 11. Only 10 of the lower ones were converged saddles that lead to the products, and those were at most 0.5 eV lower.", "As a test of the program alone, VASP made r²SCAN+rVV10 single points on the same structures for 1099 steps of smaller fragments without spin. Its barriers differed from our DFT code's by a mean 0.004 eV (0.6% of their mean size), and by at most 0.03."], "outcome": "The top is a saddle that was converged on DFT's forces, with a negative curvature along its mode. DFT relaxations from its two sides gave the structures before and after it. Those could stop at 0.05 eV/Å, so either may be a shelf and no true minimum.", "top_above_the_reactants_eV": {"rev-vdW-DF2": 1.93, "r²SCAN+rVV10": 1.97, "optB88-vdW": 1.94, "RPBE": 2.24, "range": "0.31 eV, 15% of their mean size (0.04 eV without RPBE)"}, "reaction_energy_eV": {"rev-vdW-DF2": 0.87, "r²SCAN+rVV10": 0.82, "optB88-vdW": 0.9, "RPBE": 1.17, "range": "0.35 eV, 37% of their mean size (0.08 eV without RPBE)", "signs": "agree"}, "rates": {"about": "By transition-state theory, at kT/h over the highest in free energy of the top and the two sides, with no tunnelling, diffusion or count of equivalent paths. Where two fragments meet, a constant is per site, and is to be multiplied by both coverages. The adsorbate's atoms vibrate harmonically on a rigid slab, with imaginary modes and those under 50 cm⁻¹ raised to that, which understates the entropy of what is loosely bound.", "°C": [200, 300, 400], "forward": {"rev-vdW-DF2_zero_point_change_to_the_top_eV": -0.15, "rev-vdW-DF2_prefactor_over_the_top_at_300_°C_per_s": "3.1e+12", "log10_rate_constant_per_s": {"rev-vdW-DF2": [-6.5, -3.1, -0.8], "r²SCAN+rVV10": [-7.0, -3.5, -1.1], "optB88-vdW": [-6.6, -3.3, -0.9], "RPBE": [-9.8, -5.9, -3.1], "range": [3.3, 2.8, 2.3], "range_without_RPBE": [0.5, 0.4, 0.3]}}, "backward": {"rev-vdW-DF2_zero_point_change_to_the_top_eV": -0.11, "rev-vdW-DF2_prefactor_over_the_top_at_300_°C_per_s": "2.0e+12", "log10_rate_constant_per_s": {"rev-vdW-DF2": [2.3, 4.0, 5.3], "r²SCAN+rVV10": [1.2, 3.2, 4.5], "optB88-vdW": [2.5, 4.2, 5.4], "RPBE": [2.2, 3.9, 5.2], "range": [1.3, 1.0, 0.9], "range_without_RPBE": [1.3, 1.0, 0.9]}}}, "in_rev-vdW-DF2": {"apart": {"cyclo[C(CHC)CH(O)CHCHCHCH]*": "C to 4 Ru; C to 1 Ru (×5); C to 2 Ru; O to 1 Ru", "O*": "O to 2 Ru", "cyclo[C(CHC)CH(O)CCHCHCH]*": "C to 3 Ru; C to 1 Ru (×5); C to 2 Ru; O to 2 Ru", "OH*": "O to 2 Ru"}, "along_the_path": {"before": {"eV_against_the_top_on_the_structures_mesh": -1.43, "parting_C11–H12_Å": 1.1, "forming_H12–O16_Å": 2.47, "bonded": "C to 3 Ru; C to 1 Ru (×5); O to 2 Ru (×2)"}, "top": {"eV_against_the_top_on_the_structures_mesh": 0.0, "parting_C11–H12_Å": 1.71, "forming_H12–O16_Å": 1.08, "bonded": "C to 3 Ru; C to 1 Ru (×6); O to 2 Ru (×2)"}, "after": {"eV_against_the_top_on_the_structures_mesh": -0.15, "parting_C11–H12_Å": 3.06, "forming_H12–O16_Å": 0.98, "bonded": "C to 3 Ru; C to 1 Ru (×6); O to 2 Ru (×2)"}}, "at_the_top": {"bonds_to_the_slab_Å": {"C1–Ru(s)": [2.0, 2.0, 2.11], "C2–Ru(s)": [2.35], "C4–Ru(s)": [2.16], "C5–Ru(s)": [2.42], "C7–Ru(s)": [2.17], "C9–Ru(s)": [2.44], "C11–Ru(s)": [2.1], "O15–Ru(s)": [2.06, 2.09], "O16–Ru(s)": [1.99, 2.08]}, "own_bonds_Å": {"C1–C2": 1.44, "C2–C4": 1.45, "C4–C5": 1.47, "C5–C7": 1.43, "C7–C9": 1.46, "C9–C11": 1.42, "C4–C13": 1.53, "C11–C13": 1.52, "C13–O15": 1.43}, "bader_charge_e": -2.12, "bader_charges_e": {"C1": -0.47, "C2": -0.12, "C4": -0.09, "C5": -0.12, "C7": -0.13, "C9": -0.14, "C11": -0.29, "C13": 0.51, "O15": -0.98, "O16": -0.99}, "work_function_eV": {"clean": 4.87, "with_it": 4.63}, "d_band_centre_of_the_bonded_atoms_when_clean_eV": -1.44, "largest_move_of_a_slab_atom_Å": 0.13, "wavenumbers_cm-1": "308i 139 178 245 266 274 306 313 336 359 400 433 453 481 492 504 521 547 598 634 713 731 742 795 819 843 923 942 952 990 1010 1039 1114 1132 1149 1191 1215 1261 1292 1306 1331 1366 1753 2654 2812 2863 2932 3066", "structure_Å": "C1 0.00 0.00 0.50; C2 -1.05 -0.85 1.00; H3 -1.96 -0.38 1.40; C4 -0.88 -2.27 1.27; C5 -2.05 -3.06 1.65; H6 -2.92 -2.52 2.07; C7 -1.93 -4.46 1.91; H8 -2.62 -4.97 2.58; C9 -0.68 -5.11 1.49; H10 -0.59 -6.21 1.72; C11 0.48 -4.36 1.16; H12 2.13 -4.75 1.31; C13 0.45 -2.92 1.67; H14 0.45 -2.96 2.79; O15 1.62 -2.17 1.33; O16 3.19 -4.54 1.32; Ru(s) -0.10 -0.07 -1.60; Ru(s) 1.87 -0.57 0.06; Ru(s) 0.55 1.87 0.03; Ru(s) -1.44 -2.30 -0.81; Ru(s) -2.71 -4.59 -0.11; Ru(s) -0.06 -4.73 -0.84; Ru(s) 3.15 -2.86 0.10; Ru(s) 4.46 -5.39 0.04"}}, "notes": ["Whatever has over nine atoms other than H is in a wider cell than the rest. Each energy is taken against its own cell's clean slab."], "run_times": ["a search for a fragment's poses with the learned potential PET-MAD (115 atoms): 1,149 s on 16 vCPUs (AMD EPYC).", "a search for a step's saddles with the learned potential PET-MAD (116 atoms): 801 s on 16 vCPUs (AMD EPYC).", "rev-vdW-DF2 search for a saddle and its ends in our DFT code, with the learned potential PET-MAD choosing the steps (116 atoms): 2,238 s on 16 vCPUs (AMD EPYC).", "rev-vdW-DF2 relaxation of a slab in our DFT code (100 atoms): 60 s on 16 vCPUs (AMD EPYC).", "rev-vdW-DF2 single point on a slab in our DFT code, with a search for lower electronic states, 3 runs (100 to 116 atoms): 44 to 1,133 s each on 16 vCPUs (AMD EPYC, Intel Xeon).", "r²SCAN+rVV10 single point on a slab in our DFT code, with a search for lower electronic states, 2 runs (100 to 116 atoms): 226 to 385 s each on 16 vCPUs (AMD EPYC).", "optB88-vdW single point on a slab in our DFT code, with a search for lower electronic states, 2 runs (100 to 116 atoms): 54 to 115 s each on 16 vCPUs (AMD EPYC, Intel Xeon).", "RPBE single point on a slab in our DFT code, with a search for lower electronic states, 2 runs (100 to 116 atoms): 59 to 159 s each on 16 vCPUs (Intel Xeon).", "searches for saddles and their ends with a learned potential, and not DFT (116 atoms): 29 s on one shared H100.", "rev-vdW-DF2 force constants of an adsorbate by finite differences in our DFT code, 3 runs (116 atoms): 2,154 to 4,397 s each on 16 vCPUs (Intel Xeon)."]}